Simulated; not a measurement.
{"formula": "ThP2O7", "space_group": "Pa-3", "property": "lattice thermal conductivity", "of": {"temperature_K": 300}, "method": {"name": "harmonic phonons by finite displacements in r²SCAN", "program": "Our DFT code for the forces and phonopy 4.13 for the interpolation, with our own scripts for the force constants and sums", "known_error": "In our tests of r²SCAN, 11 of 136 crystals with a measured structure had an imaginary mode, and in 7 crystals whose lowest mode was at 20i to 73i cm⁻¹, VASP's lay within 9 cm⁻¹ of it."}, "notes": ["The vibrations are calculated without spin–orbit coupling, which can shift them with such heavy atoms.", "The remaining notes are on the crystal's structure and ground state.", "A real form can lie above another if it is made at high pressure or temperature. DFT can also misrank two forms, as r²SCAN puts rutile above anatase, and hcp Co above bcc.", "The gap in r²SCAN is typically 20 to 30% too narrow, by our tests."], "caution": "Some of these results are doubtful; see the notes after them.", "values": {"conductivity_W_per_m_K": null}, "structure": {"cell": {"a": 8.983}, "sites": [["Th", "4a", 0, 0, 0], ["P", "8c", 0.3988, 0.3988, 0.3988], ["O", "4b", 0.5, 0.5, 0.5], ["O", "24d", 0.0557, 0.7392, 0.4291]], "relaxed_in": "r²SCAN", "starting_structure": "a calculated one from the Materials Project"}, "ground_state": {"method": "r²SCAN", "program": "our DFT code", "energy_above_hull_meV_per_atom": 19, "magnetic_order": "none"}, "notes_on_the_results": {"notes": ["No conductivity was calculated, since the Boltzmann equation needs every phonon to be real.", "There are imaginary modes at 4 of the 4 wavevectors that were calculated. The lowest calculated mode is 80i cm⁻¹ at R. It has 98% of its kinetic energy on O. O moves furthest. So the crystal would distort at 0 K, unless zero-point motion prevents it. Heat can make such a structure stable, which harmonic phonons can't show.", "The remaining notes are on the crystal's structure and ground state.", "Another structure of this formula, one built by analogy with a form of UP₂O₇, in space group P2_12_12_1, lies 7 meV per atom below the crystal."]}, "run_times": {"this_property": ["Our DFT code, r²SCAN single point (40 atoms, 16 k-points): 23 s on 4 vCPUs (AMD EPYC).", "Our DFT code, r²SCAN single point, 47 runs: from 16 s (40 atoms, 16 k-points) to 45 s (80 atoms, 8 k-points) on 16 vCPUs (AMD EPYC), summing to 22 min.", "Our DFT code, r²SCAN DFPT permittivity and Born charges with their ground state (40 atoms, 3×3×3 k-mesh, further k-points of its own for the field's response): 28 s on 16 vCPUs (AMD EPYC).", "phonopy, phonon spectrum and thermal properties from given force constants (40 atoms): 11 s on 4 vCPUs (Intel Xeon).", "phonopy, phonon density of states from given force constants (40 atoms): 3 s on 4 vCPUs (Intel Xeon).", "Together these used 6.0 vCPU-hours."]}}